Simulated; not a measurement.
{"formula": "SmCuSn", "space_group": "P6_3mc", "property": "optical response and colour of a metal", "method": {"name": "r²SCAN", "program": "our DFT code", "known_error": "In our tests on 21 metals, its reflectance near 633 nm missed the measured one by 4 percentage points in the median, but by 19 to 28 in copper, TiN and AuAl₂, and in an earlier test by 38 in VN."}, "notes": ["The spectrum is that of independent particles, without local fields or spin–orbit coupling. The free electrons' damping isn't calculated, but taken as 0.1 eV. The transitions between bands are smeared by 0.1 eV, and their lifetimes, which would smooth peaks and dips, are left out.", "A reflectance is a flat surface's at normal incidence, and the colour is that of its mirror reflection in daylight. They and ε are means over polarisations. The film is free-standing and has that mean ε, and the sunlight is AM1.5G. The sphere is far smaller than the wavelength, and a value for a range is a mean over photon energy.", "r²SCAN puts the filled d bands of Cu too high, so any transitions from them begin too low, in a true metal by some tenths of an eV. The 4f electrons of Sm are held in the core, so every transition from or to them is missing.", "The lowest plasmon is taken as the first energy at which ε₁ rises through zero with an ε₂ under 2, or under 5 if that zero is sharp. The strongest peak of energy loss can lie far higher. Over 8 eV ε₁ often grazes zero, so the plasmon can be many eV wide, and another zero could have counted. Its energy hasn't been tested against measurement.", "The remaining notes are on the crystal's structure and ground state.", "Sm is calculated as trivalent, with its 4f electrons held in the core, so their moment and levels are left out. Its PAW file is pslibrary's, regenerated with an added f projector that was set by agreement with VASP.", "The ground state's values with spin–orbit coupling are our DFT code's without it, plus the changes that VASP finds in r²SCAN, since our DFT code can't add it with our PAW files that hold 4f electrons in the core."], "values": {"unscreened_plasma_energy_of_free_electrons_eV": 1.82, "least_unscreened_plasma_energy_over_polarisations_eV": 1.2, "polarisation_of_plasmon_and_onset": "across c", "lowest_plasmon_eV": 13.62, "interband_onset_eV": null, "reflectance_percent": {"450 nm": 46, "550 nm": 54, "633 nm": 58, "650 nm": 58}, "permittivity_at_633_nm": {"ε1": 2.0, "ε2": 33}, "interband_ε2": {"0.5 eV": 0.97, "0.75 eV": 10, "1 eV": 21, "1.25 eV": 19, "1.5 eV": 18, "2 eV": 30, "3 eV": 11, "5 eV": 10}, "colour_CIELAB": {"L*": 78, "a*": 0, "b*": 8, "C*": 8}, "sunlight_absorbed_by_an_opaque_piece_percent": 49, "daylight_through_a_10_nm_film_percent": 22, "width_of_hyperbolic_range_eV": 0.02, "absorption_of_a_small_sphere_in_water_um2_per_um3": {"400 to 700 nm": 15, "700 to 1350 nm": 2.9}, "mean_interband_ε2_from_800_to_2500_nm": 15}, "structure": {"cell": {"a": 4.553, "c": 7.491}, "sites": [["Sm", "2a", 0, 0, 0], ["Cu", "2b", "1/3", "2/3", 0.1835], ["Sn", "2b", "1/3", "2/3", 0.7686]], "relaxed_in": "r²SCAN", "starting_structure": "a calculated one from the Materials Project"}, "ground_state": {"method": "r²SCAN", "program": "our DFT code", "energy_above_hull_meV_per_atom": 12, "magnetic_order_without_4f_moments": "none"}, "notes_on_the_results": {"notes": ["The free electrons' plasma energy is 1.82 eV (2.1 across c and 1.2 along c). The plasmon is given for light polarised across c, where the crystal conducts best. That polarisation's ε₁ first rises through zero at 0.39 eV, but with an ε₂ of 7.8 that is too damped to count as a plasmon. The lowest zero that is sharp, or has little loss, is the plasmon at 13.62 eV.", "Up to 8 eV, the mean ε₂ of the transitions between bands has local peaks of 37 at 1.8 eV and 14 at 4.1 eV. For light polarised across c, the ε₂ of the transitions between bands is already over 1 at 0.3 eV, the lowest energy that is looked at, so no onset is given. A clear window, in which it stays under 1 just above the plasmon, is looked for only where the plasmon lies under 5 eV.", "At 633 nm, by axis, ε is 3.2 + 22i across c and −0.23 + 54i along c. Depending on the polarisation, it reflects 53% across c and 68% along c, a contrast of 15 points.", "The absorption of a small sphere of it in water has no strong, clear peak between 0.5 and 5 eV, but rises to 54 μm² per μm³ by 5 eV. The sphere's plasmon needs ε₁ near −3.5 and a small ε₂.", "From 1.96 eV to 3.20 eV, ε₁ is negative for one polarisation and positive for another, and that is the widest of several such stretches. But to count as hyperbolic it has to be larger in size than ε₂ in both, and no such range is 0.05 eV wide. Within that stretch it comes nearest at 2.88 eV, where ε is 4.6 + 11i across c and −3.7 + 9.3i along c.", "The remaining notes are on the crystal's structure and ground state.", "The crystal lies 12 meV per atom above another structure of this formula, one built by analogy with a form of SmAuSn, in space group F-43m."]}, "run_times": {"this_property": ["Our DFT code, r²SCAN single point with independent-particle optics (6 atoms, 600 k-points, 49 empty bands): 10 min on 4 vCPUs (AMD EPYC)."]}}